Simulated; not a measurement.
{"formula": "Ba2AgMoO6", "space_group": "C2/m", "property": "refractive index and optical absorption", "method": {"name": "r²SCAN by independent particles, moved to HSE06's gap, without excitons, local fields, phonons or spin–orbit coupling", "program": "dft", "known_error": "Our tests don't cover a spectrum that fails its checks."}, "notes": ["The remaining notes are on the crystal's structure and ground state.", "r²SCAN can choose the wrong magnetic order, or give one to a crystal that really has none."], "caution": "Some of these results are doubtful; see the notes after them.", "structure": {"cell": {"a": 10.015, "b": 5.966, "c": 6.039, "beta": 126.84}, "sites": [["Ag", "2a", 0, 0, 0], ["Ba", "4i", 0.2503, 0, 0.7514], ["Mo", "2d", 0, 0.5, 0.5], ["O", "4i", 0.2613, 0, 0.2173], ["O", "8j", 0.0226, 0.2743, 0.3005]], "relaxed_in": "r²SCAN", "starting_structure": "a calculated one from the Alexandria database"}, "values": {"refractive_index_at_589_nm": null, "onset_of_direct_absorption_at_1_per_μm_eV": null}, "ground_state": {"method": "r²SCAN", "program": "dft", "energy_above_hull_meV_per_atom": 66, "magnetic_order": "antiferromagnetic"}, "notes_on_the_results": {"notes": ["The unshifted direct gap is under 0.15 eV. The dipoles grow as one over that gap, and a shift doesn't shrink them, so the absorption near the edge can be far too high. So none of the figures in these notes is given as a value.", "Optical spectrum by independent particles, in the DFT code with r²SCAN, without excitons, local fields, phonons or spin–orbit coupling. Every transition is moved up by 1.22 eV, which makes the least direct gap 1.34 eV, as in HSE06. The band gap in HSE06 is 1.28 eV, and without phonons nothing is absorbed between the two.", "The transition across r²SCAN's least direct gap is weak: its Kane energy 2|p|²/m is 0.03 eV, as a mean over polarisations. No transition at that point up to 3.0 eV higher has a mean Kane energy of 1 eV.", "Averaged over polarisations, absorption reaches 1 per μm (10⁴ cm⁻¹) at 1.34 eV, which is 0.06 eV above the band gap of 1.28 eV, and 10 per μm at 1.59 eV. At 589 nm (2.10 eV) it is 61 per μm.", "Some polarisation reaches 1 per μm at 1.34 eV, and at 1.51 eV all of them do, a spread of 0.17 eV. The first polarisation lies at 9° from c and the last nearly perpendicular to the bc plane, 77° apart.", "Up to 8 eV, the mean ε₂, smoothed by 0.1 eV, has peaks of 26 at 1.9 eV and 9.8 at 5.6 eV.", "With the ions held, the mean permittivity is 10.15 in the static limit, for a long-wave index of 3.19 and a birefringence of 0.833. At 589 nm the mean refractive index is 1.85 (1.43 perpendicular to the bc plane, 2.42 along c and 2.46 along b), with a birefringence of 1.031. That photon's energy lies above the direct gap, so the index there is the real part of a complex one, and can change fast with the wavelength. The mean index doesn't rise from 656 nm to 486, where it is 4.57 and 1.48, so it has no Abbe number.", "Sunlight (AM1.5G) offers 36.2 mA/cm² above the band gap of 1.28 eV, of which a film 500 nm thick on a mirror, with no reflection at its front, absorbs 34.7 by direct transitions. With only the radiative loss of a perfect absorber with that gap, the film's efficiency would be 31.5%.", "The shift exceeds the gap that it corrects, so the strength of the absorption near the edge is uncertain. In a magnet one shift for all transitions is crude, and those within an ion's own shell, which colour many such crystals, are missing.", "The remaining notes are on the crystal's structure and ground state.", "Against the structure on which the magnetic orders were first compared, the lowest one's relaxation strains the crystal by up to 1.7% and shifts atoms by up to 0.04 Å.", "Without a U, the gap in r²SCAN of a compound with moments on an open d shell can be several times too narrow."]}, "run_times": {"this_property": ["HSE06 single point with band energies (20 atoms, 24 k-points, bands at 8 k-points, spin-polarised): 55 s on 16 vCPUs (AMD EPYC).", "r²SCAN single point with independent-particle optics (20 atoms, 288 k-points, 144-point k-mesh for the optics, 181 bands, k·p interpolation between the k-points, spin-polarised): 1.8 min on 16 vCPUs (AMD EPYC).", "r²SCAN single point with independent-particle optics (20 atoms, 288 k-points, 1 k-point for the optics, 54 empty bands, spin-polarised): 84 s on 16 vCPUs (AMD EPYC).", "Together these used 66 vCPU-minutes."]}}